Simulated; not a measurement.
{"formula": "Rb2LaNpSe4", "space_group": "P2/m", "property": "Bader charges", "method": {"name": "r²SCAN+rVV10, with Bader's analysis of the density", "program": "our DFT code", "known_error": "In our tests on over 100 crystals, our DFT code's and VASP's mean charges of an element differed by 0.01 e in the median, and by about 0.3 e at most, in perchlorates, where our DFT code's match a calculation with all the electrons."}, "notes": ["A Bader charge is not an oxidation state: in a salt it's usually smaller, and in an alloy it also counts how the atoms share the space.", "Our own script averages the atoms' charges, and gives any maximum of the density on a bond between two like atoms of a non-metal or metalloid to those atoms.", "The values leave out spin–orbit coupling.", "The remaining notes are on the crystal's structure and ground state.", "A partly filled 5f shell has several states in r²SCAN, and a calculation can end in one that is up to 0.1 eV per atom above the lowest, with another gap and another ranking of the magnetic orders.", "The ground state's moments on neptunium are the spins alone, without the orbital moments that spin–orbit coupling brings. The real moments on neptunium, and their order, may be quite different, or they may vanish.", "r²SCAN puts the filled 5f levels of neptunium too high and the empty ones too low, so the real gap may be much wider than r²SCAN's.", "With spin–orbit coupling a gap in r²SCAN+rVV10 is usually too narrow, so it needn't be nearer the real one than the gap without.", "r²SCAN+rVV10 can choose the wrong magnetic order, or give one to a crystal that really has none."], "caution": "The crystal's structure or ground state is in some doubt; see the notes after the results.", "values": {"mean_charges_e": {"Rb": 0.79, "La": 1.85, "Np": 1.81, "Se": -1.31}, "mean_basin_volumes_Å3": {"Rb": 28.9, "La": 22.3, "Np": 22.8, "Se": 39.9}}, "structure": {"cell": {"a": 7.601, "b": 4.388, "c": 8.271, "beta": 107.82}, "sites": [["Rb", "1a", 0, 0, 0], ["Rb", "1e", 0.5, 0.5, 0], ["La", "1f", 0, 0.5, 0.5], ["Np", "1g", 0.5, 0, 0.5], ["Se", "2m", 0.2395, 0, 0.7042], ["Se", "2n", 0.2709, 0.5, 0.2985]], "relaxed_in": "r²SCAN+rVV10", "starting_structure": "a calculated one from the Alexandria database"}, "ground_state": {"method": "r²SCAN+rVV10", "program": "our DFT code", "energy_above_hull_meV_per_atom": 1, "magnetic_order": "antiferromagnetic", "kind_of_order_is_decided_in_this_method": false}, "notes_on_the_results": {"notes": ["The remaining notes are on the crystal's structure and ground state.", "The magnetic order is undecided, since the lowest states are too close to rank with confidence.", "The gap depends on the order: in r²SCAN+rVV10 and on the same k-points, another state, with a net moment of 4.0 μB per formula unit, has a gap that is 0.16 eV narrower."]}, "run_times": {"this_property": ["Our DFT code, r²SCAN+rVV10 single point with Bader charges (16 atoms, 72 k-points, spin-polarised): 57 s on 16 vCPUs (Intel Xeon)."]}}